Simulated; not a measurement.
{"film": "amorphous In–Ga–Zn oxide (In:Ga:Zn = 1:3:6)", "defect": "one added H", "method": "Plane-wave PAW DFT in VASP 6.6.1, with the potentials In_d, Ga_d_GW, Zn, O and H, at 450 eV, in a periodic amorphous cell of about 72 metal atoms, made self-consistent at the one k-point (¼, ¼, ¼). Each run begins with a rough one in PBEsol, which in a charged cell gives a BRMIX warning, as it starts from neutral atoms. Every run is a single point at a structure that r²SCAN relaxed in our DFT code, in a cell that a learned potential had quenched. A defect's structure is a minimum from a search about one site. It needn't be the lowest there, nor its charge the stable one. The cell has one defect for about 100 O, and a uniform background cancels any charge. Its O are matched to the perfect film's by the least movement, which also names any vacant site, and a distance from the defect is from the nearest of that site and its H. r²SCAN and LAK are meta-GGAs, and HSE06 is a screened hybrid. A shift is a core electron's binding energy, as XPS sees it, less its element's mean in the perfect cell. An initial-state shift has no hole, and is that of the depth of r²SCAN's 1s level, for the metals too. A shift with the hole comes from the cost in total energy of taking an electron from one atom's O 1s, In 3d, Ga 2p or Zn 2p shell and out of the cell, while the valence electrons relax, without spin, and the atoms and the other core electrons are held. That cost less the 1s level's depth is set against its mean over eight O, or two atoms of that metal, drawn at random from the perfect cell, and the difference is added to the initial-state shift. A defect's cell is aligned with the perfect one on the levels of the half of the atoms that lie furthest from the defect. The atoms described are any hydroxyl's O, the nearest metal to any H on metal and, where electrons are trapped, the nearby metal or pair of metals whose spheres gain most s electrons in r²SCAN. Beside an H, those must also match the metals that hold the electrons in our DFT code. If that leaves no O or no metal, the most changed one is added, which is that within 4 Å whose 1s level the defect moves most, up or down. In, Ga and Zn count as bonded to O within 2.65, 2.35 and 2.5 Å, and to H within 2.45, 2.2 and 2.25, and H to O within 1.3.", "film's_making": "The film is modelled by 8 cubic, periodic and stoichiometric cells of 154 atoms, with no surface and no hydrogen of their own. A learned potential cooled each from a melt, at 10 K/ps from 1,900 to 700 K, at no pressure. r²SCAN relaxed the cells to zero pressure, though a cube keeps a shear stress of about 1 GPa, and aged them: it put a vacancy (neutral, and +2) or a proton at each O, or a hydride beside each metal atom, relaxed, undid that and relaxed again, and kept any form that was over 0.04 eV lower with no O–O or metal–metal bond. A wider search can still find lower ones. A sputtered or ALD film isn't made so, and its structure may differ.", "known_errors": "An initial-state shift can have the wrong sign beside a defect: in our first 450 or so defects, r²SCAN's hole added 0.4 to 1.0 eV at a hydroxyl, and took 0.3 to 1.0 eV from a metal with trapped electrons, 0.2 ± 0.1 from a hydride's metal and 0.1 ± 0.2 from an O beside a vacancy. Beside a charged defect that was alone, with no free carriers, the shifts would be roughly 0.2 eV higher for each positive charge and lower for each negative one, which can be 100% of them, and that isn't added. The few drawn atoms leave the zero of the shifts with a hole unsure by about 0.04 eV, or 8% of a shift of 0.5 eV. In five defects' cells, a cutoff of 600 eV or four k-points moved r²SCAN's shifts by at most 0.01 eV, or 2% of their mean size. Between gases, such shifts were within about 5% of those of PySCF with all electrons, though each metal had only two or three gases. No larger cell was tried, and no second code has repeated a film.", "lab_check": "Against hydroxyls' measured O 1s shifts in eight crystalline hydroxides and oxyhydroxides, r²SCAN's were 14% (0.16 eV) off on average, mostly too small, which passes our bar of 25%. LAK's and HSE06's were 12% off. In amorphous InGaZnO₄, ZnGa₂O₄ and ZnAl₂O₄, seven separations of O 1s from a metal's line, less the same in that metal's own oxide, were 92% (0.23 eV) off in r²SCAN, which misses that bar, though the sources themselves scatter by 0.1 to 0.3 eV. The shifts of metal–metal bonds in GaSe and InSe had the right sign and were 33% too small, but are too few for a test. No shift at a vacancy or a hydride was checked.", "series": "XPS shifts: added H atoms in amorphous In–Ga–Zn oxide (In:Ga:Zn = 1:3:6)", "cell": {"name": "cell 7, site 91", "atoms_with_no_defect": "In7 Ga21 Zn42 O84", "side_Å": 12.59, "film's_density_g/cm³": 5.44}, "charge": "−1", "hydrogen_is": "a hydroxyl", "atoms_within_4_Å_of_the_defect_or_described_below,_by_their_numbers_in_this_cell,_xyz_in_Å": "H 154: 0.00 0.00 0.00; O 123: 0.28 -0.10 -0.93; O 131: 0.45 -0.34 2.03; Zn 48: 0.60 1.38 -2.18; Zn 45: 1.43 -1.83 -1.37; Zn 35: -0.60 -1.05 -2.59; Ga 17: 1.18 -2.05 1.85; O 99: 0.92 -2.87 0.20; O 149: 2.39 2.03 0.49; In 6: 2.31 0.75 2.07; O 110: -2.48 2.01 0.56; O 91: -0.06 3.00 -1.25; O 117: 3.18 -0.69 -1.16; O 109: -2.43 -1.38 -2.03; Zn 67: 1.13 3.43 0.24; Zn 69: 3.29 1.31 -1.02; O 112: -0.59 0.74 -3.61; O 113: 2.98 -1.32 1.84; Zn 37: -0.39 0.09 3.73; Zn 41: -2.05 3.01 -1.07; Zn 57: -0.78 -3.85 0.26; O 82: -1.53 -3.16 1.85; Zn 40: -2.53 -1.74 2.52; Zn 55: 0.82 -2.47 -3.94", "about_this_form": ["In r²SCAN this form's highest filled level lies over the conduction edge or within 0.3 eV of it, so in a larger cell the band may take its electrons.", "Its H is bonded as at charge +1, and metals nearby trap the two further electrons. Except in Ga-rich films with no In, such forms nearly always lie over their site's form at +1 in HSE06, even with the Fermi level at the conduction edge."], "atoms": [{"line": "O 1s of atom 123", "is": "a hydroxyl's O", "neighbours_(and_how_many_O_each_metal_has)": "Zn at 1.97 Å (4 O), Zn at 2.10 Å (3 O), Zn at 2.12 Å (4 O); H at 0.973 Å", "from_the_defect_Å": 0.97, "in_the_perfect_film": "Zn at 1.89 Å (4 O), Zn at 1.90 Å (4 O), Zn at 2.05 Å (4 O), Zn at 2.05 Å (4 O)", "moved_from_there_Å": 1.92, "initial-state_shift_in_r²SCAN_eV": 0.16, "of_which_the_change_from_the_perfect_film_eV": 0.39, "shift_with_the_hole_eV": {"r²SCAN": 0.64, "LAK": 0.72, "HSE06": 0.6}}, {"line": "Zn 2p of atom 35", "is": "a metal with a share of the trapped electrons", "neighbours": "O at 1.95, 2.06 and 2.10 Å; nearest metal Zn at 2.42 Å", "from_the_defect_Å": 2.85, "in_the_perfect_film": "O at 1.89, 1.89, 2.05 and 2.09 Å; nearest metal Zn at 2.77 Å", "moved_from_there_Å": 0.58, "s_electrons_gained_in_r²SCAN": 0.08, "initial-state_shift_in_r²SCAN_eV": 0.63, "of_which_the_change_from_the_perfect_film_eV": 0.54, "shift_with_the_hole_eV": {"r²SCAN": -0.15, "LAK": -0.2, "HSE06": -0.29}}, {"line": "Zn 2p of atom 55", "is": "a metal with a share of the trapped electrons", "neighbours": "O at 1.95, 1.98 and 2.13 Å; nearest metal Zn at 2.42 Å", "from_the_defect_Å": 4.72, "in_the_perfect_film": "O at 1.95, 1.96, 2.01 and 2.05 Å; nearest metal Zn at 2.77 Å", "moved_from_there_Å": 0.33, "s_electrons_gained_in_r²SCAN": 0.07, "initial-state_shift_in_r²SCAN_eV": 0.16, "of_which_the_change_from_the_perfect_film_eV": 0.26, "shift_with_the_hole_eV": {"r²SCAN": -0.58, "LAK": -0.63, "HSE06": -0.71}}], "other_atoms_within_4_Å": {"columns": "the atom (and its neighbours), its distance from the defect in Å, its initial-state shift in r²SCAN, and the change in that from the perfect film, in eV", "rows": ["O 131 (InGaZn) 2.10 -0.17 0.19", "Zn 48 (4 O) 2.65 -0.16 -0.22", "Zn 45 (4 O) 2.70 0.39 0.13", "Ga 17 (4 O) 3.00 -0.10 0.08", "O 99 (GaZn2) 3.02 0.01 -0.15", "O 149 (InZn2) 3.17 -0.56 0.10", "In 6 (5 O) 3.19 -0.17 0.06", "O 110 (InGaZn) 3.24 0.11 0.06", "O 91 (Zn4) 3.25 0.18 0.03", "O 117 (GaZn3) 3.45 0.26 -0.05", "O 109 (GaZn3, was GaZn2) 3.46 0.41 0.26", "Zn 67 (4 O) 3.62 -0.35 -0.06", "Zn 69 (4 O) 3.69 -0.42 0.00", "O 112 (GaZn3) 3.73 -0.32 0.18", "O 113 (InGaZn2) 3.74 0.11 0.00", "Zn 37 (4 O, was 5 O) 3.75 -0.23 0.06", "Zn 41 (4 O) 3.79 -0.10 0.11", "Zn 57 (4 O) 3.93 -0.02 0.05", "O 82 (Zn3) 3.97 -0.64 -0.04", "Zn 40 (4 O) 3.97 -0.15 -0.16"]}, "initial-state_shifts_in_r²SCAN_of_the_cell's_83_O_other_than_a_hydroxyl's": {"mean_change_from_the_perfect_film_of_the_10_within_4_Å_eV": 0.06, "greatest_eV": {"here": 0.72, "at_the_same_sites_in_the_perfect_film": 0.74}, "number_over_+0.8_eV": {"here": 0, "at_the_same_sites_in_the_perfect_film": 0}}, "rough_addition_to_the_shifts_beside_the_defect_if_it_were_alone,_with_no_background_or_free_carriers,_as_a_point_charge_in_the_film's_calculated_static_permittivity_eV": -0.23, "mean_seconds_for_one_hole_on_16_vCPUs,_with_the_last_two_starting_from_r²SCAN's_orbitals": {"the start in PBEsol": 193, "r²SCAN": 247, "LAK": 322, "HSE06": 2147}, "run_times": ["r²SCAN ground state, with core levels and field gradients, in VASP, 2 runs (154 to 155 atoms): 437 to 504 s each on 16 vCPUs (AMD EPYC).", "single points with a core hole in r²SCAN, then LAK, then HSE06, in VASP, 3 runs (155 atoms): 2,677 to 3,180 s each on 16 vCPUs (AMD EPYC, Intel Xeon).", "LAK ground state, with core levels and field gradients, in VASP (155 atoms): 815 s on 16 vCPUs (Intel Xeon).", "HSE06 ground state, with core levels and field gradients, in VASP (155 atoms): 2,415 s on 16 vCPUs (Intel Xeon)."]}